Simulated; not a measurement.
{"formula": "SrLa5Te8", "space_group": "I-4", "property": "plasma frequency and Fermi velocity", "method": {"name": "r²SCAN+rVV10", "program": "The DFT code and BoltzTraP2 26.3.1", "known_error": "In our tests on 28 metals, its plasma frequencies missed the measured ones by 13% in the median and were mostly too high, most of all in the magnets Fe and FeSn, at 1.7 and 2.6 times the measured."}, "notes": ["BoltzTraP2 interpolated the bands from 75 irreducible k-points. The sums over the Fermi surface are at 300 K, without spin–orbit coupling. The plasma frequency is Drude's, unscreened. All electrons are taken to have one mean free path λ, which isn't calculated. Correlations that make electrons heavier are left out."], "structure": {"cell": {"a": 9.699, "c": 9.7}, "sites": [["Sr", "2a", 0, 0, 0], ["La", "2c", 0, 0.5, 0.25], ["La", "8g", 0.1259, 0.2507, 0.6283], ["Te", "8g", 0.0752, 0.3275, 0.9516], ["Te", "8g", 0.0758, 0.1766, 0.3052]], "relaxed_in": "r²SCAN+rVV10", "starting_structure": "a calculated one from the Alexandria database"}, "values": {"plasma_frequency_eV": 1.42, "rms_fermi_velocity_1e5_m_per_s": 1.99, "resistivity_times_mean_free_path_1e-16_ohm_m2": 50.3, "lowest_plasma_frequency_eV": 1.35, "highest_plasma_frequency_eV": 1.54, "resistivity_times_mean_free_path_along_best_axis_1e-16_ohm_m2": 45.2, "resistivity_times_mean_free_path_along_worst_axis_1e-16_ohm_m2": 53.3}, "ground_state": {"method": "r²SCAN+rVV10", "program": "dft", "energy_above_hull_meV_per_atom": 1, "magnetic_order": "none"}, "notes_on_the_results": {"notes": ["The plasma frequency is 1.35 eV in the ab plane and 1.54 along c, with a root mean square of 1.42. On their own k-mesh, these sums have 0.63 states per eV and atom at the Fermi level.", "The resistivity times λ is 53.3 × 10⁻¹⁶ Ω m² in the ab plane and 45.2 along c, with a harmonic mean of 50.3.", "The remaining notes are on the crystal's structure and ground state.", "The ground state's Fermi level lies about 0.4 eV above a gap of about 1.5 eV, with 1 electron between them for every 14 atoms."]}, "run_times": {"this_property": ["r²SCAN+rVV10 single point with band energies, 3 runs (14 atoms, 96 k-points): from 19 s (bands at 32 k-points) to 86 s (bands at 320 k-points) on 16 vCPUs (AMD EPYC), summing to 2.2 min.", "BoltzTraP2, band interpolation and Boltzmann transport, 2 runs (14 atoms, 5 bands): 3 s (32 irreducible k-points) and 3 s (75 irreducible k-points) on 4 vCPUs (AMD EPYC).", "Together these used 36 vCPU-minutes."]}}